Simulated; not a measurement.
{"formula": "C8H8Cl2N4Zn", "space_group": "Ccce", "property": "Seebeck coefficient against doping and temperature", "of": {"carriers": "holes"}, "method": {"name": "Boltzmann equation at a constant relaxation time, on r²SCAN's bands with spin–orbit coupling and without rVV10", "program": "The DFT code and BoltzTraP2 26.3.1", "known_error": "In our only tests with gaps over 1 eV in r²SCAN, on three oxides and TiCoSb, whose gaps reach 2.2 eV, it fell short of all 14 measured coefficients, typically by a third. Our checks add no k-points between the lines that a note describes, so a value can occasionally be off by several times what they show, above all where many bands cross near an edge, as in a supercell."}, "notes": ["Each mass is that of one parabolic band with as many holes and the same conductivity or Seebeck coefficient.", "The values without an axis are for grains of all orientations side by side.", "While one sign of carrier conducts, the coefficient depends on how the relaxation time changes with energy, and not on its length. The second set of values has scattering in proportion to the density of states, which in doped crystals missed measurements by more, nearly always falling short, and sometimes had the wrong sign.", "The highest power factor is sought among the dopings of 10¹⁷ to 10²¹ per cm³ that give the coefficient the carriers' own sign, and leave the Fermi level within 0.5 eV of the gap.", "Doping only moves the Fermi level in the static crystal's bands, which is crude at 10²¹ per cm³. Phonon drag and polarons are left out, and whether the crystal can be so doped or so heated isn't calculated.", "The remaining notes are on the crystal's structure and ground state.", "The gap in r²SCAN+rVV10 is typically 20 to 30% too narrow, by our tests."], "structure": {"origin_choice": 2, "cell": {"a": 10.051, "b": 10.456, "c": 10.112}, "sites": [["Zn", "4a", 0, 0.25, 0.25], ["C", "16i", 0.1456, 0.171, 0.5069], ["C", "16i", 0.2423, 0.1724, 0.6047], ["N", "16i", 0.1536, 0.2487, 0.4026], ["H", "16i", 0.0616, 0.1065, 0.5127], ["H", "16i", 0.2354, 0.1096, 0.6895], ["Cl", "8f", 0, 0.0182, 0.25]], "relaxed_in": "r²SCAN+rVV10", "starting_structure": "a measured one from the Crystallography Open Database"}, "values": {"net_doping_per_cm3": [1e+18, 1e+19, 1e+20, 1e+21], "seebeck_coefficient_microvolt_per_K": {"300 K": [649, 451, 259, 101], "600 K": [733, 534, 337, 145], "900 K": [763, 564, 366, 166]}, "seebeck_coefficient_with_scattering_by_density_of_states_microvolt_per_K": {"300 K": [580, 382, 189, 36], "600 K": [679, 480, 284, 106], "900 K": [732, 533, 336, 147]}, "seebeck_coefficient_by_axis_microvolt_per_K": {"a": {"300 K": [648, 451, 258, 100], "600 K": [733, 535, 337, 146], "900 K": [765, 566, 368, 169]}, "b": {"300 K": [648, 451, 258, 95], "600 K": [727, 529, 331, 138], "900 K": [756, 558, 359, 159]}, "c": {"300 K": [650, 452, 260, null], "600 K": [null, null, null, null], "900 K": [null, null, null, null]}}, "conductivity_over_relaxation_time_1e18_per_ohm_m_s": {"300 K": [0.0068, 0.068, 0.66, 4.9], "600 K": [0.0044, 0.044, 0.43, 3.6], "900 K": [0.0032, 0.032, 0.31, 2.7]}, "conductivity_over_relaxation_time_by_axis_1e18_per_ohm_m_s": {"a": {"300 K": [0.0075, 0.074, 0.72, 5.3], "600 K": [0.0048, 0.048, 0.47, 3.9], "900 K": [0.0035, 0.035, 0.34, 3.0]}, "b": {"300 K": [0.0065, 0.065, 0.62, 4.6], "600 K": [0.0041, 0.041, 0.4, 3.2], "900 K": [0.0028, 0.028, 0.28, 2.4]}, "c": {"300 K": [0.0066, 0.065, 0.63, null], "600 K": [null, null, null, null], "900 K": [null, null, null, null]}}, "fermi_level_below_the_valence_band_top_eV": {"300 K": [-0.13, -0.07, -0.01, 0.08], "600 K": [-0.33, -0.21, -0.09, 0.04], "900 K": [-0.55, -0.37, -0.19, 0.0]}, "conductivity_mass_in_electron_masses": {"300 K": [4.1, 4.1, 4.3, 5.8], "600 K": [6.4, 6.4, 6.5, 7.9], "900 K": [8.9, 8.9, 9.1, 10]}, "seebeck_mass_in_electron_masses": {"300 K": [3.3, 3.3, 3.4, 3.6], "600 K": [3.2, 3.2, 3.2, 2.9], "900 K": [2.7, 2.7, 2.7, 2.4]}, "highest_power_factor_over_relaxation_time_1e10_W_per_m_K2_s": {"300 K": 5.7, "600 K": 8.1, "900 K": 7.7}, "doping_at_that_power_factor_per_cm3": {"300 K": 4e+20, "600 K": 6e+20, "900 K": 7e+20}, "seebeck_coefficient_at_that_power_factor_microvolt_per_K": {"300 K": 154, "600 K": 186, "900 K": 197}, "gap_of_these_bands_eV": 2.5}, "ground_state": {"method": "r²SCAN+rVV10", "program": "dft", "energy_above_hull_meV_per_atom": 248, "magnetic_order": "none"}, "notes_on_the_results": {"notes": ["The bands have a gap of 2.50 eV, against a gap of 2.50 eV without spin–orbit coupling.", "Within 0.3 eV of their top, the valence bands have maxima at Γ (one valley) and at the zone-boundary point k = (0.5, 0.5, 0.5) (one valley, 0.12 eV lower). Here k is in the reciprocal axes of the conventional cell. Valleys with a barrier of under 15 meV between them count as one. Where two bands cross, the interpolation can make the crossing look like a valley.", "The sums count the calculated bands' states within 1.2 eV of the band edges, with BoltzTraP2's limit on the Fermi function's argument (fd._FD_XMAX) set to 60. For the second set, our script finds the mean squared velocity at each energy in bins of 0.005 meV, on up to eight randomly shifted k-meshes.", "BoltzTraP2 interpolated the bands from 139 k-points that symmetry leaves distinct, and misses further points near the edges by about 1 meV. The crystal's lattice planes lie up to 10.1 Å apart, so each k-point near a band edge was put on a line of 12 across the zone, at right angles to those planes. As a check, the sums were repeated with lines of half as many, and with a Fourier series that is smoother from one line to the next, each time with other random shifts. That changes the given tables of Seebeck coefficients and conductivities by 4% or less, with a coefficient's size taken as at least 86 μV/K and at most 500. Any that it changes by over 5%, or doesn't give, is null, as is an axis's coefficient wherever its conductivity is. So is any mass or power factor that rests on one, or itself changes by over 10%, or whose best doping isn't settled."]}, "run_times": {"this_property": ["r²SCAN single point (46 atoms, 32 k-points): 21 s on 4 vCPUs (AMD EPYC).", "r²SCAN single point (46 atoms, 72 k-points): 9 s on 16 vCPUs (AMD EPYC).", "r²SCAN single point with band energies, 2 runs (46 atoms, 32 k-points): 9 s (bands at 4 k-points) and 12 s (bands at 42 k-points) on 16 vCPUs (AMD EPYC).", "r²SCAN+SOC single point with band energies, 3 runs (46 atoms, 32 k-points): from 24 s (bands at 4 k-points) to 57 s (bands at 48 k-points) on 16 vCPUs (Intel Xeon), summing to 2.0 min.", "r²SCAN+SOC single point with band energies (46 atoms, 32 k-points, bands at 95 k-points): 2.8 min on 16 vCPUs (Intel Xeon).", "BoltzTraP2, band interpolation and Boltzmann transport, 3 runs (46 atoms, 18 bands): from 16 s to 20 s (both of those: 139 irreducible k-points) on 4 vCPUs (AMD EPYC), summing to 55 s.", "BoltzTraP2, band interpolation and search for valleys (46 atoms, 18 bands, 50 irreducible k-points): 3 s on 4 vCPUs (AMD EPYC).", "Together these used 90 vCPU-minutes."]}}